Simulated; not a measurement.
{"formula": "SrMoO4", "space_group": "I4_1/a", "property": "the electronic and static permittivities, Born charges and optical vibrations at Γ", "method": {"name": "the dielectric response, starting from the crystal as relaxed in PBE+U (U = 4.38 eV on Mo)", "program": "our DFT code", "run_in": "PBE+U", "as_run": ["Our DFT code calculated the response to a field and the vibrations at Γ by perturbation theory in PBE+U, for the relaxed crystal."], "by_quantity": ["birefringence: PBE+U, of the electrons alone, at long wavelengths; in size", "refractive index: PBE+U, of the electrons alone, at long wavelengths"], "in_general": "Perturbation theory gives the electronic permittivity and, except in most magnets, the Born charges. Where it can't take the ground state's functional, another stands in. Harmonic vibrations give the ions' part. Against measurements, r²SCAN's electronic permittivity was typically 5% off (HSE06's 2%), at worst 31% high or 66% low, and the top frequency 3%. Across 120 crystals, r²SCAN's static permittivity was typically 4% off below 20, and 21% above. Our DFT code gives the electrons' response and force constants. A repeat uses VASP. Our own scripts take slopes where runs give only forces or Berry phases, impose symmetry and sum rules, find the modes, and apply Gonze and Lee's formulas."}, "notes": ["Our DFT code calculated the response to a field and the vibrations at Γ by perturbation theory in PBE+U, for the relaxed crystal."], "values": {"electronic_permittivity": 3.57, "static_permittivity": 10.4, "refractive_index": 1.89, "birefringence": 0.001, "lowest_optical_vibration_at_Γ_in_cm⁻¹": 96, "highest_vibration_at_Γ_without_the_longitudinal_shift_in_cm⁻¹": 872, "highest_vibration_at_Γ_with_the_longitudinal_shift_in_cm⁻¹": 886}, "structure": {"origin_choice": 2, "cell": {"a": 5.468, "c": 12.171}, "sites": [["Sr", "4a", 0, 0.25, 0.125], ["Mo", "4b", 0, 0.25, 0.625], ["O", "16f", 0.1345, 0.0127, 0.7056]], "relaxed_in": "PBE+U (U = 4.38 eV on Mo)", "starting_structure": "a measured one from the Crystallography Open Database"}, "notes_on_the_results": {"notes": ["Electronic permittivity ε∞, with the ions held: 3.57 in the plane of a and b and 3.57 along c, with a mean of 3.57. Well below the gap and above the vibrations, the mean gives a refractive index of 1.890, and the birefringence is 0.001, with the higher index for a field along c.", "Born charges in e, as means over directions: Sr +2.92, Mo +4.12, O −1.76 (principal values −3.21, −1.12 and −0.95).", "Static permittivity, with the ions free and the cell held: 11.1 in the plane of a and b and 9.00 along c, with a mean of 10.4. Of the 6.80 that the ions add to the mean, 3.10 comes from the vibration at 126 cm⁻¹ (kinetic energy 57% O and 36% Sr), 1.08 from that at 134 cm⁻¹ (64% Sr, 26% Mo and 10% O) and 0.95 from that at 146 cm⁻¹ (56% O, 28% Sr and 16% Mo). The polar vibrations' mean frequency, weighted by what each adds and taken over inverse squares, is 148 cm⁻¹.", "Optical vibrations at Γ, without the longitudinal shift, run from 96 to 872 cm⁻¹, and number 33. The lowest one's kinetic energy is 63% Mo, 22% O and 15% Sr, and the highest one's 100% O. With the field that a long polar wave brings, the highest frequency in any direction is 886 cm⁻¹, and that vibration's kinetic energy is 79% O and 21% Mo."]}, "run_times": {"this_calculation": ["Our DFT code, PBE+U DFPT Γ-point phonons, permittivity and Born charges with their ground state (12 atoms, 75 k-points): 2.8 min on 16 vCPUs (Intel Xeon)."]}}